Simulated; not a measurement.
{"formula": "Co2GeO3", "space_group": "P-1", "property": "band gap", "method": {"name": "HSE06, without phonons or spin–orbit coupling", "program": "dft", "known_error": "In our tests on 44 magnetic insulators of 3d metals, HSE06 missed the measured gap, mostly an edge of absorption, by 0.7 eV on average, and was usually too wide."}, "notes": ["Whether the gap is direct is judged in the zone of the magnetic cell, which is twice as large as the crystal's primitive cell and folds its bands.", "Excitations within a partly filled d shell can absorb light far below this gap.", "The remaining notes are on the crystal's structure and ground state.", "r²SCAN+U can choose the wrong magnetic order, or give one to a crystal that really has none."], "caution": "The crystal's structure or ground state is in some doubt; see the notes after the results.", "structure": {"cell": {"a": 5.024, "b": 5.338, "c": 6.082, "alpha": 90.89, "beta": 92.87, "gamma": 113.14}, "sites": [["Co", "2i", 0.0222, 0.3579, 0.2044], ["Co", "2i", 0.2265, 0.9274, 0.3757], ["Ge", "2i", 0.3891, 0.3154, 0.7594], ["O", "2i", 0.0423, 0.2849, 0.8819], ["O", "2i", 0.1794, 0.2737, 0.4857], ["O", "2i", 0.3607, 0.9505, 0.718]], "relaxed_in": "r²SCAN+U (U = 2.3 eV on Co)", "starting_structure": "a calculated one from the Alexandria database"}, "values": {"band_gap_eV": 2.63, "gap_type": "indirect", "least_direct_gap_eV": 2.69, "sizes_of_the_largest_moments_within_atomic_spheres_μB": {"Co": 2.54}}, "ground_state": {"method": "r²SCAN+U", "program": "dft", "energy_above_hull_meV_per_atom": 261, "band_gap_eV": 1.9, "magnetic_order": "antiferromagnetic"}, "notes_on_the_results": {"notes": ["The remaining notes are on the crystal's structure and ground state.", "The crystal's relaxation began in space group C2/c with 12 atoms in the primitive cell, and didn't keep that symmetry.", "The lowest calculated mixture of competing phases rests on the fitted energy of Co, with which that metal's compounds are usually off by 0.1 eV for each of its atoms, and seldom by over 0.3. Alloys and other metal-rich compounds of Co are left out in r²SCAN+U, and one of them might lower the mixture."]}, "run_times": {"this_property": ["HSE06 single point with band energies (24 atoms, 24 k-points, bands at 6 k-points, spin-polarised): 2.2 min on 16 vCPUs (AMD EPYC)."]}}